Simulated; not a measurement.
{"formula": "Rh3Pd", "space_group": "P4/mmm", "property": "relaxed structure and formation energy", "method": {"name": "r²SCAN", "program": "dft", "known_error": "On alloys and other crystals with few anions or none in our tests, it missed measured formation enthalpies by 0.05 eV per atom and volumes by 1.5% on average. Its competing phases and elements may have used any of our builds. Put on one zero, their energies agreed within 0.13 meV per atom in nine of ten, but about one magnetic run in fifty ended in another state."}, "notes": ["A learned potential took the relaxation's first steps, and DFT finished it. No distortion of lower symmetry was looked for, except any that an order of spins or orbitals brings, so the crystal may be unstable against one.", "The hull is built from a list of measured and predicted phases of these elements, in the same method. Most of those were relaxed by a learned potential and then loosely by DFT, which in a few left the potential's cell as it was.", "In our tests the cohesive energies of 22 transition metals missed by 0.4 eV per atom on average, and a compound carries its elements' errors in proportion.", "The states at the Fermi level are averaged over about 0.1 eV.", "A label such as Rh1 counts that element's sites, in the structure's order.", "The formation energy is relative to fcc Rh and fcc Pd (ferromagnetic in r²SCAN, unlike the real metal; the moments lower that metal by about 10 meV per Pd atom)."], "structure": {"cell": {"a": 2.704, "c": 7.672}, "sites": [["Rh", "1a", 0, 0, 0], ["Rh", "2h", 0.5, 0.5, 0.2412], ["Pd", "1b", 0, 0, 0.5]], "relaxed_in": "r²SCAN", "before_relaxation": {"source": "a calculated one from the Alexandria database", "space_group": "P4/mmm", "cell": {"a": 2.739, "c": 7.717}, "sites": [["Rh", "1a", 0, 0, 0], ["Rh", "2h", 0.5, 0.5, 0.2421], ["Pd", "1b", 0, 0, 0.5]]}}, "values": {"formation_energy_eV_per_atom": 0.05, "energy_above_hull_meV_per_atom": 50, "cohesive_energy_eV_per_atom": 5.06, "band_gap_eV": 0.0, "states_at_fermi_level_per_eV_per_atom": 1.44, "unenhanced_sommerfeld_coefficient_mJ_per_K2_per_mol_of_atoms": 3.4, "density_g_per_cm3": 12.29, "volume_Å3_per_atom": 14.02, "magnetic_order": "none", "dimensions_of_bonding": 3, "is_polar": false, "nearest_neighbours_Å": {"Rh–Rh": 2.66, "Pd–Pd": 2.7}, "neighbours": {"Rh1": "12 Rh (8 at 2.66 and 4 at 2.70 Å) [cuboctahedron]", "Rh2": "8 Rh (4 at 2.66 and 4 at 2.70 Å) and 4 Pd at 2.76 Å [cuboctahedron]", "Pd": "4 Pd at 2.70 Å and 8 Rh at 2.76 Å [cuboctahedron]"}, "lowest_mixture_of_other_formulas": [{"formula": "Rh", "share_of_atoms": 0.75}, {"formula": "Pd", "share_of_atoms": 0.25}], "energy_above_that_mixture_meV_per_atom": 50}, "notes_on_the_results": {"notes": ["Another structure of this formula, one built by analogy with a form of Rh₃Pt, in space group I4/mmm, lies 30 meV per atom above the crystal.", "No lower state came from starting with parallel or opposed spins. The first, coarse run had moments, which died in the relaxation."]}, "run_times": {"relaxation_and_ground_state": ["The learned potential PET-MAD, first guess at the structure, which DFT may not use (4 atoms): 13 s on 4 vCPUs (AMD EPYC).", "r²SCAN single point, 17 runs: from 4 s (4 atoms, 144 k-points, spin-polarised) to 25 s (8 atoms, 294 k-points, spin-polarised, light settings) on 4 vCPUs, summing to 3.0 min.", "r²SCAN single point (8 atoms, 324 k-points, spin-polarised, light settings): 7 s on 16 vCPUs (Intel Xeon).", "r²SCAN relaxation, 3 runs (4 atoms, 5 steps): from 14 s to 23 s (both of those: 726 k-points, spin-polarised) on 4 vCPUs, summing to 55 s.", "r²SCAN single point with band energies (4 atoms, 768 k-points, bands at 333 k-points): 8 s on 4 vCPUs (Intel Xeon 6975P-C).", "Together these used 19 vCPU-minutes."]}}